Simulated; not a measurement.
{"material": "amorphous Sn₅₃Ga₃₈Zn₉ oxide", "family": "amorphous oxide semiconductors", "design": {"base": "Sn", "second": "Ga", "second_percent": 38, "third": "Zn", "third_percent": 9, "fourth": null, "fourth_percent": 0}, "nominal_atomic_percent": {"Ga": 13.97, "O": 63.24, "Sn": 19.49, "Zn": 3.31}, "method": "One cell of this glass, which learned potentials quenched from the melt and DFT then relaxed. One cell's values scatter about the glass's. Springs kept the hot anions from pairing. So fast a quench leaves more disorder than a real glass has, and the composition may really crystallise or unmix. VASP then calculated the cells in r²SCAN+rVV10 at one k-point, without spin. A cell counts as relaxed if no force is over 0.15 eV/Å. A learned potential proposes how the ions follow a strain or a field, and directions in which it slides are pinned. That can leave one cell's modulus a fifth too high. The moduli are Voigt's averages, an upper bound. Neighbours are counted within 1.32 times the cation's usual distance to its three nearest anions, and their means are over the cations. The mean bond length averages each kind of bond's median. The formation energy is from the elements' crystals and molecules, whose runs had their own cutoff and k-meshes, with no correction. The electrons' responses are plain r²SCAN's. ε∞ is from our DFT code, by perturbation theory on a 3×3×3 mesh, with the cells as VASP had relaxed them. The ions' part of κ is VASP's, with Born charges from a finite field at one k-point. The spectrum is VASP's, of independent electrons on a 3×3×3 mesh, with the empty bands raised by HSE06's shift. Tauc's line is fitted where α is 30,000 to 200,000 per cm, and no gap is given where it ends well below the cells' lowest transitions. The index is at 633 nm, from our DFT code's ε∞, with that spectrum's dispersion.", "check_against_measurements": {"summary": "Against measurements on dense films and bulk glasses of oxides and oxynitrides, this method's mean error, and its root-mean-square error in a change, were: density 1% low and 5% (45 cases); Young's modulus 18% low and 21% (29 cases); index 1% high and 3% (34 cases); dielectric constant κ 3% low and 37% (76 cases); Tauc gap 13% low and 23% (31 cases, and 1 with no value). Over amorphous materials of all sorts, they were 1% high and 2% for 50 bond lengths, and 1% high and 13% for 53 coordination numbers. No formation energy or thermal conductivity was compared. Those cases had ε∞ from VASP's finite field at one k-point, so the index and κ with our DFT code's ε∞ haven't been compared with measurements.", "properties": {"density": {"bar": "met", "least_change_taken_as_resolved": "12%"}, "Young's modulus": {"bar": "missed, with an error in a change of 21% (23% among films), against a bar of 11% and 64% for predicting no change", "least_change_taken_as_resolved": "26%"}, "refractive index": {"bar": "missed, with an error in a change of 4.1% among films, against a bar of 3.5% and 19% for predicting no change", "least_change_taken_as_resolved": "7%"}, "dielectric constant κ": {"bar": "missed, with an error in a change of 37% (45% among films), against a bar of 15% and 90% for predicting no change", "least_change_taken_as_resolved": "57%"}, "mean bond length": {"bar": "missed, with an error in a change of 2.7% among films, against a bar of 2% and 22% for predicting no change", "least_change_taken_as_resolved": "4%"}, "mean coordination number": {"bar": "missed, with an error in a change of 13% (15% among films), against a bar of 10% and 69% for predicting no change", "least_change_taken_as_resolved": "17%"}}}, "atoms_in_the_cell": {"Ga": 14, "O": 63, "Sn": 19, "Zn": 4}, "density_g_per_cm3": 6.164, "youngs_modulus_gpa": 113.322, "mean_coordination": 5.297, "mean_bond_length_angstrom": 1.998, "formation_energy_ev_per_atom": -1.834, "static_dielectric_constant": 13.658, "refractive_index": 2.083, "tauc_gap_ev": 2.348, "bulk_modulus_gpa": 128.745, "shear_modulus_gpa": 41.869, "electronic_dielectric_constant": 4.141, "hse06_gap_between_levels_at_gamma_ev": 2.178, "failures": [], "structure_from_the_learned_potential": {"cubic_cell_side_angstrom": 10.676, "positions_angstrom": {"Ga": [[2.421, 2.011, 7.745], [9.673, 5.103, 0.678], [10.205, 2.065, 6.916], [8.116, 4.386, 6.233], [0.729, 8.196, 1.101], [7.948, 0.099, 6.133], [0.643, 4.88, 8.29], [5.646, 8.942, 4.646], [6.837, 8.272, 7.563], [2.683, 7.581, 5.028], [8.639, 6.018, 8.518], [8.806, 10.534, 9.0], [0.637, 10.185, 5.735], [5.783, 5.537, 10.259]], "O": [[9.729, 0.424, 6.204], [1.338, 1.431, 6.023], [5.143, 5.474, 8.549], [1.461, 6.653, 7.777], [0.084, 10.115, 3.967], [3.822, 8.557, 3.864], [10.008, 5.142, 9.528], [7.81, 6.865, 6.987], [2.303, 0.232, 8.322], [8.867, 3.264, 0.224], [10.582, 10.235, 8.748], [6.876, 1.56, 5.753], [3.303, 3.383, 6.632], [3.692, 8.174, 8.604], [6.524, 8.075, 9.408], [8.942, 4.882, 2.383], [5.951, 5.188, 2.918], [2.224, 4.866, 9.382], [7.632, 5.957, 10.386], [10.474, 8.525, 6.494], [1.455, 8.611, 10.121], [3.183, 4.065, 1.732], [10.254, 9.645, 1.588], [4.496, 1.517, 1.439], [1.166, 3.856, 4.067], [9.278, 7.74, 8.999], [3.493, 5.995, 3.644], [4.773, 10.459, 9.333], [0.716, 4.5, 1.258], [3.251, 2.409, 9.52], [7.78, 4.39, 8.053], [3.781, 6.44, 6.16], [7.533, 7.996, 2.028], [8.25, 9.924, 10.592], [8.617, 5.407, 4.805], [5.164, 10.657, 3.974], [4.04, 1.016, 6.527], [5.629, 3.765, 0.222], [2.405, 1.176, 3.406], [1.15, 1.604, 0.515], [1.954, 7.105, 1.903], [5.896, 2.397, 8.419], [5.376, 8.952, 6.535], [7.625, 9.94, 7.704], [9.908, 7.051, 0.899], [7.823, 0.236, 2.544], [9.286, 3.072, 5.674], [7.001, 1.479, 10.57], [4.386, 3.247, 4.218], [9.295, 7.566, 3.839], [2.129, 9.996, 1.599], [6.2, 4.283, 5.892], [4.641, 6.758, 0.393], [9.935, 1.991, 2.645], [0.777, 2.995, 8.003], [7.553, 9.567, 4.775], [6.244, 7.143, 4.469], [4.789, 9.169, 1.428], [9.987, 5.438, 7.01], [1.118, 6.625, 4.595], [6.874, 2.676, 2.741], [2.307, 9.18, 6.093], [8.908, 1.649, 8.358]], "Sn": [[7.729, 6.295, 3.17], [7.717, 2.899, 9.297], [5.01, 1.644, 10.129], [8.236, 7.964, 0.098], [0.422, 8.315, 8.437], [2.525, 2.587, 4.83], [9.984, 6.817, 5.559], [3.774, 9.896, 7.408], [5.297, 2.569, 6.502], [4.812, 8.625, 10.231], [2.062, 3.414, 0.171], [3.39, 6.182, 8.182], [3.801, 10.502, 2.56], [0.708, 0.594, 2.333], [8.243, 1.871, 1.517], [1.745, 5.36, 2.845], [5.045, 5.509, 4.789], [5.091, 3.452, 2.192], [8.901, 9.376, 3.151]], "Zn": [[1.411, 0.013, 10.036], [3.947, 7.365, 2.166], [9.781, 3.626, 3.822], [6.647, 1.133, 3.868]]}}, "structure_relaxed_by_dft": {"cubic_cell_side_angstrom": 10.663, "positions_angstrom": {"Ga": [[2.412, 2.015, 7.751], [9.653, 5.096, 0.676], [10.19, 2.066, 6.911], [8.1, 4.364, 6.221], [0.742, 8.18, 1.092], [7.937, 0.097, 6.129], [0.642, 4.883, 8.27], [5.644, 8.943, 4.634], [6.815, 8.264, 7.564], [2.668, 7.568, 5.026], [8.62, 6.01, 8.51], [8.802, 10.541, 8.987], [0.641, 10.172, 5.733], [5.777, 5.525, 10.244]], "O": [[9.72, 0.408, 6.225], [1.333, 1.431, 6.024], [5.149, 5.47, 8.523], [1.454, 6.644, 7.749], [0.085, 10.117, 3.961], [3.8, 8.565, 3.861], [9.995, 5.133, 9.514], [7.798, 6.865, 6.981], [2.315, 0.229, 8.325], [8.847, 3.261, 0.231], [10.586, 10.234, 8.748], [6.874, 1.574, 5.764], [3.294, 3.394, 6.634], [3.704, 8.149, 8.58], [6.518, 8.075, 9.421], [8.935, 4.88, 2.389], [5.941, 5.183, 2.9], [2.225, 4.88, 9.384], [7.628, 5.947, 10.384], [10.447, 8.511, 6.478], [1.481, 8.58, 10.094], [3.181, 4.052, 1.731], [10.252, 9.63, 1.582], [4.485, 1.512, 1.438], [1.169, 3.84, 4.06], [9.274, 7.739, 8.989], [3.486, 5.986, 3.642], [4.778, 10.437, 9.315], [0.713, 4.501, 1.26], [3.251, 2.416, 9.514], [7.756, 4.382, 8.046], [3.776, 6.426, 6.152], [7.517, 7.993, 2.02], [8.267, 9.933, 10.595], [8.57, 5.42, 4.805], [5.169, 10.661, 3.967], [4.031, 1.016, 6.498], [5.631, 3.747, 0.21], [2.404, 1.163, 3.412], [1.151, 1.611, 0.518], [1.966, 7.092, 1.899], [5.876, 2.387, 8.409], [5.365, 8.947, 6.523], [7.595, 9.941, 7.712], [9.894, 7.044, 0.898], [7.802, 0.227, 2.548], [9.28, 3.06, 5.645], [6.986, 1.456, 10.557], [4.385, 3.229, 4.211], [9.29, 7.558, 3.822], [2.138, 9.988, 1.568], [6.185, 4.282, 5.889], [4.629, 6.741, 0.399], [9.926, 1.982, 2.628], [0.771, 2.998, 8.011], [7.555, 9.543, 4.776], [6.226, 7.139, 4.451], [4.795, 9.167, 1.428], [9.968, 5.413, 6.988], [1.103, 6.604, 4.587], [6.877, 2.677, 2.724], [2.294, 9.163, 6.106], [8.894, 1.673, 8.357]], "Sn": [[7.711, 6.29, 3.157], [7.684, 2.904, 9.302], [5.0, 1.625, 10.118], [8.228, 7.97, 0.099], [0.428, 8.316, 8.416], [2.527, 2.579, 4.83], [9.957, 6.803, 5.547], [3.777, 9.889, 7.401], [5.284, 2.572, 6.5], [4.788, 8.609, 10.224], [2.053, 3.416, 0.171], [3.386, 6.161, 8.16], [3.8, 10.492, 2.562], [0.715, 0.595, 2.325], [8.23, 1.844, 1.503], [1.747, 5.349, 2.839], [5.042, 5.502, 4.778], [5.089, 3.443, 2.186], [8.9, 9.367, 3.144]], "Zn": [[1.434, 0.004, 10.044], [3.96, 7.354, 2.171], [9.766, 3.618, 3.798], [6.657, 1.152, 3.88]]}}, "run_times": ["r²SCAN response to a field in our DFT code, 4 runs (98 to 101 atoms): 26 to 28 s each on one H100."]}